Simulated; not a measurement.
{"formula": "Ta2O5", "space_group": "C2/c", "property": "point defect", "of": {"defect": "interstitial H"}, "method": {"name": "HSE06 supercell at one k-point, with the atoms relaxed from where r²SCAN left them after a search in PBEsol, and corrected for its size, with r²SCAN's changes of energy in a larger supercell of 168 atoms", "program": "VASP 6.6.1, with our DFT code for the band gap and the permittivities, and pydefect 0.10.1 for the correction", "known_error": "This sort of defect wasn't checked systematically, but donors' levels deeper than 0.1 eV were 0.3 eV from measured ones on average, and anion vacancies' 0.5 eV; those tests had no larger supercell and no relaxation in the hybrid."}, "notes": ["Charges from +1 to −1 were calculated, in a supercell of 70 atoms whose images lie 9.7 Å apart. There, at one mean-value k-point, away from Γ, VASP relaxed 23 defect structures with PBEsol, and then, with r²SCAN, the best at each charge that the defect held. A relaxation stops, often at its first step in the second functional, once it is predicted to gain under 4 meV more in the first or 8 meV in the second, and that gain is counted. One that runs out of steps may have up to 50 meV left. The size correction (after Kumagai and Oba) uses a static permittivity of 20 to 47 by axis.", "Only its likeliest places were calculated, so a lower one may have been missed. Only the nearest neighbours are listed, so longer bonds may be left out.", "In such a compound of Ta, HSE06's gap may be too wide as well as too narrow, and the levels' depths err with it.", "The remaining notes are on the crystal's structure and ground state.", "In a wide-gap oxide of Ti, V, Nb, Ta, Mo or W, the gap in r²SCAN is typically 0 to 15% below the measured edge of absorption, by our tests."], "caution": "Some of these results are doubtful; see the notes after them.", "structure": {"cell": {"a": 12.82, "b": 4.867, "c": 5.534, "beta": 103.83}, "sites": [["Ta", "8f", 0.1403, 0.2463, 0.2653], ["O", "4e", 0, 0.1032, 0.25], ["O", "8f", 0.1103, 0.4452, 0.975], ["O", "8f", 0.2049, 0.0707, 0.6276]], "relaxed_in": "r²SCAN", "starting_structure": "a calculated one from the Open Quantum Materials Database"}, "values": {"host_band_gap_eV": 4.7, "stable_charges": [1, 0, -1], "transition_levels": [{"charges": "+1/0", "above_valence_band_eV": null, "below_conduction_band_eV": null}, {"charges": "0/-1", "above_valence_band_eV": null, "below_conduction_band_eV": null}]}, "ground_state": {"method": "r²SCAN", "program": "our DFT code", "energy_above_hull_meV_per_atom": 0, "magnetic_order": "none"}, "notes_on_the_results": {"notes": ["VASP then relaxed the perfect cell and three of the defect's structures in HSE06, on the same lattice. The perfect cell's atoms moved by up to 0.04 Å, which gained 0.08 eV, and the defect's structures were given the same moves beforehand. The valence-band top is the perfect cell's highest level, moved by r²SCAN's step from its k-point to the true top. The gap of 4.70 eV is HSE06's by our DFT code on r²SCAN's structure, plus the 0.01 eV by which relaxing widened it at the cell's k-point. These values leave out spin–orbit coupling, which narrows the ground state's gap by 0.04 eV.", "A carrier is widely spread in the hybrid. In so small a cell its exchange with itself and the size correction then make its level too deep, so that isn't settled.", "With r²SCAN, VASP also relaxed the states that are stable or nearly so in a larger supercell, of 168 atoms whose images lie 12.8 Å apart, and corrected them likewise. That changed their energies by +0.01 eV at +1, −0.03 eV at 0 and +0.02 eV at −1. HSE06 wasn't run in that cell, and its energies at those charges are given the same changes.", "As the Fermi level rises through the gap, the defect's charge goes from +1 to 0, then −1. (+1/0) isn't settled, and came out 4.40 eV above the valence-band top and 0.30 eV below the conduction-band bottom. (0/−1) isn't settled, and came out 4.43 eV above the valence-band top and 0.28 eV below the conduction-band bottom.", "Counting from the valence-band top, the study from r²SCAN's energies, in HSE06's gap of 4.69 eV on r²SCAN's structure, has (+1/0) at 4.20 eV; (0/−1) unsettled at 4.42 eV. That study's energy at a charge of 0 isn't plain r²SCAN's, whose self-interaction tends to spread a carrier. The trapped electron's energy is taken from its orbital, as calculated in the same structure without that carrier. Not all of that study's levels are settled.", "At a charge of +1, it has 1 O at 1.01 Å. At a charge of 0, with one unpaired electron and 47% of the atoms' spin on one Ta, it has 1 O at 1.00 Å. At a charge of −1, it has 2 Ta at 1.85 to 1.89 Å and 3 O at 1.91 to 2.05 Å.", "The defect's own relaxation in HSE06 gained 0.04 eV at +1, 0.02 eV at 0 and 0.01 eV at −1. At a charge of 0 a carrier has a wide orbital, which in so small a cell gains up to 0.16 eV too much by exchange with itself, so it may be bound that much less. With self-interaction taken out, the study in r²SCAN traps an electron 0.50 eV from the conduction-band bottom, at a charge of 0. Methods can differ by half an eV or more on such a carrier, even on one structure.", "From H₂ gas at 1000 K and 1 bar, whatever else that would form, H⁺ costs −2.62 eV with the Fermi level at the valence-band top.", "The following capture's numbers are only for information, and aren't settled, since its level isn't. At a charge of 0 the defect can capture a hole from the valence-band top, which frees 4.40 eV. The atoms then move, by 1.4 amu^½ Å in mass-weighted distance, and give 0.56 eV to phonons, so the emission peaks at 3.84 eV. Of that relaxation, 0.28 eV is the correction for the cell's size, mostly for the ions' polarisation beyond it. The motion and its forces are only those within the cell. By the forces that set off that motion, the phonons' mean energy is 89 meV, and so the Huang–Rhys factor is 6.3. That makes the band 0.53 eV wide at half its height in the cold, and 0.54 eV at 300 K. The two states' parabolas cross 6.5 eV up, which is the classical barrier to capture without light. Any error in HSE06's gap passes into these energies."]}, "run_times": {"this_property": ["Our DFT code, r²SCAN single point (14 atoms, 60 k-points): 4 s on 4 vCPUs (AMD EPYC).", "Our DFT code, HSE06 single point with band energies (14 atoms, 36 k-points, bands at 7 k-points): 61 s on 16 vCPUs (AMD EPYC).", "Our DFT code, r²SCAN single point with band energies (14 atoms, 120 k-points, bands at 4 k-points): 8 s on 4 vCPUs (AMD EPYC).", "Our DFT code, r²SCAN DFPT Γ-point phonons, permittivity and Born charges with their ground state (14 atoms, 60 k-points, 60-point k-mesh for the density and further k-points of its own for the field's response): 23 s on 16 vCPUs (AMD EPYC).", "pydefect, finite-size charge corrections, 36 runs: 2 to 3 s each on 4 vCPUs (AMD EPYC), summing to 76 s.", "Its runs, timed or not, include those on the perfect crystal, and the semilocal search for the defect's structures."]}}